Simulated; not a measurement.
{"formula": "Au4Zn3", "space_group": "I4/mmm", "property": "Mössbauer parameters", "of": {"nucleus": "197Au"}, "method": {"name": "r²SCAN", "program": "dft", "known_error": "Those of linear gold(I) were 11 to 38% too small, and those of square-planar gold(III) up to 1.9 mm/s off, most of all where the measured one is near zero."}, "notes": ["Spin–orbit coupling is left out, which can move the gradients at and beside Au. In our tests it moved some heavy elements' by next to nothing, and Bi's in Bi₂Se₃ by over half."], "caution": "The crystal's structure or ground state is in some doubt; see the notes after the results.", "values": {"sites": {"Au1": {"isomer_shift_mm_per_s": null, "quadrupole_splitting_mm_per_s": -0.82, "Vzz_1e21_V_per_m2": -7.71, "asymmetry": 0, "Vzz_axis": "along c (towards a neighbouring Zn)"}, "Au2": {"isomer_shift_mm_per_s": null, "quadrupole_splitting_mm_per_s": -1.5, "Vzz_1e21_V_per_m2": -14.1, "asymmetry": 0, "Vzz_axis": "along c (along its bonds to Au and Zn)"}}}, "structure": {"cell": {"a": 3.398, "c": 19.732}, "sites": [["Au", "4e", 0, 0, 0.1547], ["Au", "4e", 0, 0, 0.4302], ["Zn", "2a", 0, 0, 0], ["Zn", "4e", 0, 0, 0.2884]], "relaxed_in": "r²SCAN", "starting_structure": "a calculated one from the Alexandria database"}, "ground_state": {"method": "r²SCAN", "program": "dft", "energy_above_hull_meV_per_atom": 40, "magnetic_order": "none"}, "notes_on_the_results": {"notes": ["The parameters are for atoms at rest. Velocities are for the γ ray of 77.3 keV. The splitting has the sign of eQVzz, for the ground level's tabulated quadrupole moment Q of +547 mb (Stone, IAEA, INDC(NDS)-0833, 2021). A site's number counts its element's sites in the structure's order.", "At Au1 the isomer shift comes out as +2.23 mm/s.", "At Au2 the isomer shift comes out as +1.15 mm/s.", "By Löwdin's projections in the DFT code, Au1's d orbitals hold 9.78 electrons, and dxy + dx²−y² − (dxz + dyz)/2 − dz² is +0.01, with z along the axis of Vzz; Au2's d orbitals hold 9.79 electrons, and dxy + dx²−y² − (dxz + dyz)/2 − dz² is +0.02, with z along the axis of Vzz. These counts move charge from anions to cations, so they compare only between sites with like neighbours, and to about 0.03 electron. A positive imbalance makes Vzz more positive, but uneven p orbitals, which aren't counted, often outweigh it.", "The isomer shift is against a source in Pt, from the density at the nucleus by a straight line that is fitted to the measured shifts of 12 sites. It misses those by nearly a fifth of their range, so the shift isn't given as a value.", "The remaining notes are on the crystal's structure and ground state.", "Another structure of this formula, one from Alexandria in space group R-3, lies 25 meV per atom below the crystal."]}, "run_times": {"this_property": ["r²SCAN single point with electric field gradients (7 atoms, 3,456 k-points): 72 s on 4 vCPUs (Intel Xeon).", "r²SCAN single point with electric field gradients on a coarser k-mesh as a check (7 atoms, 1,600 k-points): 53 s on 4 vCPUs (Intel Xeon).", "r²SCAN single point (7 atoms, 1,125 k-points): 18 s on 4 vCPUs (Intel Xeon).", "Together these used 9.5 vCPU-minutes."]}}